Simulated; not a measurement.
{"formula": "Mg3CdTe4", "space_group": "P-43m", "property": "core-level binding energy in X-ray photoemission", "of": {"line": "Te 3d5/2"}, "method": {"name": "HSE06 without the valence electrons' spin–orbit coupling, with a core electron taken out of one atom in a supercell of 32 atoms, and the valence electrons relaxed (ΔSCF)", "program": "dft", "known_error": "In our tests without moments, this calculation in HSE06 put 15 measured lines of elements past Ti too low by 0.4 to 2.8 eV, so only differences between one element's crystals should be set against measurements."}, "notes": ["The hole leaves the supercell charged. The DFT code adds 0.37 eV for its periodic images, with the electrons' permittivity of 5.5 that it gives in r²SCAN.", "Counted from the valence band's top, an energy tells as much of that top as of the atom's charge, and a spectrum that is counted from the Fermi level would lie higher.", "If the valence band's top is mainly of the p states of Te, spin–orbit coupling would raise it, and the energy with it, by tenths of an eV.", "The energies are the calculation's own, with no measured line to set their scale. In the supercell, the DFT code's search for a lower state of the electrons was off. Satellites, vibrations and surfaces are left out.", "The remaining notes are on the crystal's structure and ground state.", "The gap in r²SCAN+rVV10 is typically 20 to 30% too narrow, by our tests.", "With spin–orbit coupling a gap in r²SCAN+rVV10 is usually too narrow, so it needn't be nearer the real one than the gap without."], "structure": {"cell": {"a": 6.458}, "sites": [["Mg", "3c", 0, 0.5, 0.5], ["Cd", "1a", 0, 0, 0], ["Te", "4e", 0.253, 0.253, 0.253]], "relaxed_in": "r²SCAN+rVV10", "starting_structure": "an ordered model of a disordered alloy, made by putting other elements into a structure from the Materials Project or the Crystallography Open Database and relaxing it with the learned potential PET-OMat"}, "values": {"binding_energy_from_the_valence_band_top_eV": 568.45, "counted_from": "the valence band's top"}, "ground_state": {"method": "r²SCAN+rVV10", "program": "dft", "energy_above_hull_meV_per_atom": 2, "magnetic_order": "none"}, "notes_on_the_results": {"notes": ["The same calculation in plain r²SCAN gives 571.39 eV. Part of that difference is the core's own, and alike in all of the element's crystals."]}, "run_times": {"this_property": ["HSE06 single point (8 atoms, 32 k-points): 14 s on 16 vCPUs (AMD EPYC).", "r²SCAN DFPT permittivity and Born charges with their ground state (8 atoms, 5×5×5 k-mesh, 5×5×5 k-mesh for the density and further k-points of its own for the field's response): 15 s on 16 vCPUs (AMD EPYC).", "pydefect, image-charge correction: 1 s on 4 vCPUs (Intel Xeon).", "HSE06 ΔSCF core-level binding energy from a ground state and a spin-polarised core-hole run (32 atoms, 2×2×2 k-mesh): 8.9 min on 32 vCPUs (AMD EPYC).", "r²SCAN+rVV10 single point (8 atoms, 32 k-points): 5 s on 4 vCPUs (Intel Xeon).", "r²SCAN single point (8 atoms, 32 k-points): 6 s on 4 vCPUs (AMD EPYC).", "r²SCAN ΔSCF core-level binding energy from a ground state and a spin-polarised core-hole run (32 atoms, 2×2×2 k-mesh): 44 s on 16 vCPUs (AMD EPYC).", "Together these used 5.1 vCPU-hours."]}}